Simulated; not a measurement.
{"formula": "Mg2Pd5Si", "space_group": "Pbam", "property": "plasma frequency and Fermi velocity", "method": {"name": "r²SCAN", "program": "The DFT code and BoltzTraP2 26.3.1", "known_error": "In our tests on 28 metals, its plasma frequencies missed the measured ones by 13% in the median and were mostly too high, most of all in the magnets Fe and FeSn, at 1.7 and 2.6 times the measured."}, "notes": ["BoltzTraP2 interpolated the bands from 1035 irreducible k-points. The sums over the Fermi surface are at 300 K, without spin–orbit coupling. The plasma frequency is Drude's, unscreened. All electrons are taken to have one mean free path λ, which isn't calculated. Correlations that make electrons heavier are left out."], "values": {"plasma_frequency_eV": 3.5, "rms_fermi_velocity_1e5_m_per_s": 5.74, "resistivity_times_mean_free_path_1e-16_ohm_m2": 25.2, "lowest_plasma_frequency_eV": 3.45, "highest_plasma_frequency_eV": 3.53, "resistivity_times_mean_free_path_along_best_axis_1e-16_ohm_m2": 24.2, "resistivity_times_mean_free_path_along_worst_axis_1e-16_ohm_m2": 26.4}, "structure": {"cell": {"a": 5.433, "b": 10.541, "c": 4.081}, "sites": [["Mg", "4g", 0.1637, 0.1434, 0], ["Pd", "2b", 0, 0, 0.5], ["Pd", "4g", 0.1783, 0.3995, 0], ["Pd", "4h", 0.0778, 0.7323, 0.5], ["Si", "2d", 0, 0.5, 0.5]], "relaxed_in": "r²SCAN", "starting_structure": "a calculated one from the Alexandria database"}, "ground_state": {"method": "r²SCAN", "program": "dft", "energy_above_hull_meV_per_atom": 0, "magnetic_order": "none"}, "notes_on_the_results": {"notes": ["The plasma frequency is 3.53 eV along a, 3.50 along b and 3.45 along c, with a root mean square of 3.50. On their own k-mesh, these sums have 0.21 states per eV and atom at the Fermi level.", "The resistivity times λ is 24.2 × 10⁻¹⁶ Ω m² along c, 25.1 along a and 26.4 along b, with a harmonic mean of 25.2."]}, "run_times": {"this_property": ["r²SCAN single point with band energies, 8 runs (16 atoms, 192 k-points): from 16 s (bands at 64 k-points) to 61 s (bands at 320 k-points) on 16 vCPUs (Intel Xeon), summing to 5.3 min.", "BoltzTraP2, band interpolation and Boltzmann transport, 4 runs (16 atoms, 6 bands): from 7 s (64 irreducible k-points) to 10 s (1,035 irreducible k-points) on 4 vCPUs (AMD EPYC), summing to 31 s.", "Together these used 87 vCPU-minutes."]}}